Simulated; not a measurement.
{"series": "AlN with n Mg on cation sites and n Si on cation sites, in a cell of 48 formula units, as a film at +3% strain", "what_changes": "the number n", "about": "These values are gathered from the members' own records, and the series may have further members that aren't given here. A pair of members is compared in the methods that have both. The methods disagree on it if two put it in opposite orders, each by more than any stated margin, and it's otherwise too close to tell if one is within that margin. Signs are counted likewise. A percentage is null where the mean size is within the margin. Agreement between methods doesn't show that they're right.", "quantities": [{"quantity": "the wurtzite phase's gap, in eV", "methods_and_checks": ["DFT, from structures that the learned potential PET-MAD proposed. Each semilocal functional has its own relaxations, and any other method is a single point on those of r²SCAN+rVV10. A film is a bulk cell, strained from its own composition's stress-free wurtzite phase. The gap counts a defect's level. The nearest checks against measurements follow. The HSE06 gap, against AlScN, AlBN, AlYN and ZnMgO films: 12% off on 13 values (mark 10%); the changes are 39% off; 7 of 8 go the right way. This missed our marks."], "members": [{"member": "n = 0 (Al48N48)", "r²SCAN+rVV10": 4.26, "r²SCAN": 4.27, "PBEsol": 3.51, "LDA": 3.8, "HSE06": 4.99, "G₀W₀@r²SCAN": 5.73}, {"member": "n = 4 (Al40Mg4Si4N48)", "r²SCAN+rVV10": 3.67, "r²SCAN": 3.69, "PBEsol": 2.99, "LDA": 3.23, "HSE06": 4.44}, {"member": "n = 8 (Al32Mg8Si8N48)", "r²SCAN+rVV10": 3.27, "r²SCAN": 3.27, "PBEsol": 2.63, "LDA": 2.87, "HSE06": 4.05}], "agreement": {"margin": 0.03, "all methods": {"on_each_member's_sign": {"agree": 3, "disagree": 0}, "on_each_pair's_order": {"agree": 3, "disagree": 0}}, "r²SCAN against r²SCAN+rVV10": {"on_each_member's_sign": {"agree": 3, "disagree": 0}, "on_each_pair's_order": {"agree": 3, "disagree": 0}, "mean_difference": 0.01, "mean_absolute_difference_as_percent_of_the_mean_size": 0.3, "mean_absolute_difference_in_changes_between_members_as_percent_of_their_mean_size": 2.0}, "PBEsol against r²SCAN+rVV10": {"on_each_member's_sign": {"agree": 3, "disagree": 0}, "on_each_pair's_order": {"agree": 3, "disagree": 0}, "mean_difference": -0.69, "mean_absolute_difference_as_percent_of_the_mean_size": 18.5, "mean_absolute_difference_in_changes_between_members_as_percent_of_their_mean_size": 11.1}, "LDA against r²SCAN+rVV10": {"on_each_member's_sign": {"agree": 3, "disagree": 0}, "on_each_pair's_order": {"agree": 3, "disagree": 0}, "mean_difference": -0.433, "mean_absolute_difference_as_percent_of_the_mean_size": 11.6, "mean_absolute_difference_in_changes_between_members_as_percent_of_their_mean_size": 6.1}, "HSE06 against r²SCAN+rVV10": {"on_each_member's_sign": {"agree": 3, "disagree": 0}, "on_each_pair's_order": {"agree": 3, "disagree": 0}, "mean_difference": 0.76, "mean_absolute_difference_as_percent_of_the_mean_size": 20.4, "mean_absolute_difference_in_changes_between_members_as_percent_of_their_mean_size": 5.1}}}, {"quantity": "the barrier to uniform reversal by the layered hexagonal structure, in meV per formula unit", "methods_and_checks": ["DFT, from structures that the learned potential PET-MAD proposed. Each semilocal functional has its own relaxations, and any other method is a single point on those of r²SCAN+rVV10. A film is a bulk cell, strained from its own composition's stress-free wurtzite phase. A barrier is its top over the starting state, so it leaves out the larger climb from any lower structure on the way. Barriers have no measured values. The nearest checks against measurements follow, for r²SCAN+rVV10. The steepest slope of a uniform reversal's energy against its polarisation, in stress-free cells, against alloy films' coercive fields: 4.0 times as large on 9 values (mark 50%). This missed our marks. In clamped AlScN it's 6 times. Films switch by nuclei and moving walls. That slope's relative changes, against those of coercive fields: the changes are 39% off; 12 of 14 go the right way. This met our marks."], "members": [{"member": "n = 0 (Al48N48)", "r²SCAN+rVV10": 212.6, "r²SCAN": 221.2, "PBEsol": 183.5, "LDA": 182.8, "HSE06": 211.9, "RPA@r²SCAN": 219.0}, {"member": "n = 4 (Al40Mg4Si4N48)", "r²SCAN+rVV10": 209.2, "r²SCAN": 218.2, "PBEsol": 178.3, "LDA": 175.1, "HSE06": 208.3}, {"member": "n = 8 (Al32Mg8Si8N48)", "r²SCAN+rVV10": 236.3, "r²SCAN": 245.2, "PBEsol": 202.9, "LDA": 199.8, "HSE06": 236.5}], "agreement": {"margin": 2.0, "all methods": {"on_each_member's_sign": {"agree": 3, "disagree": 0}, "on_each_pair's_order": {"agree": 3, "disagree": 0}}, "r²SCAN against r²SCAN+rVV10": {"on_each_member's_sign": {"agree": 3, "disagree": 0}, "on_each_pair's_order": {"agree": 3, "disagree": 0}, "mean_difference": 8.83, "mean_absolute_difference_as_percent_of_the_mean_size": 4.0, "mean_absolute_difference_in_changes_between_members_as_percent_of_their_mean_size": 1.5}, "PBEsol against r²SCAN+rVV10": {"on_each_member's_sign": {"agree": 3, "disagree": 0}, "on_each_pair's_order": {"agree": 3, "disagree": 0}, "mean_difference": -31.1, "mean_absolute_difference_as_percent_of_the_mean_size": 14.2, "mean_absolute_difference_in_changes_between_members_as_percent_of_their_mean_size": 15.9}, "LDA against r²SCAN+rVV10": {"on_each_member's_sign": {"agree": 3, "disagree": 0}, "on_each_pair's_order": {"agree": 3, "disagree": 0}, "mean_difference": -33.5, "mean_absolute_difference_as_percent_of_the_mean_size": 15.3, "mean_absolute_difference_in_changes_between_members_as_percent_of_their_mean_size": 24.7}, "HSE06 against r²SCAN+rVV10": {"on_each_member's_sign": {"agree": 3, "disagree": 0}, "on_each_pair's_order": {"agree": 3, "disagree": 0}, "mean_difference": -0.467, "mean_absolute_difference_as_percent_of_the_mean_size": 0.3, "mean_absolute_difference_in_changes_between_members_as_percent_of_their_mean_size": 4.1}}}, {"quantity": "the barrier on the lowest free path found, in meV per formula unit", "methods_and_checks": ["DFT, from structures that the learned potential PET-MAD proposed. Each semilocal functional has its own relaxations, and any other method is a single point on those of r²SCAN+rVV10. A film is a bulk cell, strained from its own composition's stress-free wurtzite phase. A barrier is its top over the starting state, so it leaves out the larger climb from any lower structure on the way. On a free path the rows of atoms needn't reverse in step, so its barrier depends on the cell's size. The main method is r²SCAN+rVV10. The other methods have only the saddle that is highest in the main one. Barriers have no measured values. The nearest checks against measurements follow, for r²SCAN+rVV10. The steepest slope of a uniform reversal's energy against its polarisation, in stress-free cells, against alloy films' coercive fields: 4.0 times as large on 9 values (mark 50%). This missed our marks. In clamped AlScN it's 6 times. Films switch by nuclei and moving walls. That slope's relative changes, against those of coercive fields: the changes are 39% off; 12 of 14 go the right way. This met our marks."], "members": [{"member": "n = 0 (Al48N48)", "r²SCAN+rVV10": 81.3, "r²SCAN": 78.8, "PBEsol": 78.1, "LDA": 80.9, "HSE06": 79.1}, {"member": "n = 4 (Al40Mg4Si4N48)", "r²SCAN+rVV10": 72.6, "r²SCAN": 70.2, "PBEsol": 69.3, "LDA": 71.5, "HSE06": 70.4}, {"member": "n = 8 (Al32Mg8Si8N48)", "r²SCAN+rVV10": 74.6, "r²SCAN": 72.6, "PBEsol": 70.6, "LDA": 72.8, "HSE06": 72.8}], "agreement": {"margin": 2.0, "all methods": {"on_each_member's_sign": {"agree": 3, "disagree": 0}, "on_each_pair's_order": {"agree": 2, "disagree": 0, "too_close_to_tell": 1}}, "r²SCAN against r²SCAN+rVV10": {"on_each_member's_sign": {"agree": 3, "disagree": 0}, "on_each_pair's_order": {"agree": 2, "disagree": 0, "too_close_to_tell": 1}, "mean_difference": -2.3, "mean_absolute_difference_as_percent_of_the_mean_size": 3.0, "mean_absolute_difference_in_changes_between_members_as_percent_of_their_mean_size": 5.7}, "PBEsol against r²SCAN+rVV10": {"on_each_member's_sign": {"agree": 3, "disagree": 0}, "on_each_pair's_order": {"agree": 2, "disagree": 0, "too_close_to_tell": 1}, "mean_difference": -3.5, "mean_absolute_difference_as_percent_of_the_mean_size": 4.6, "mean_absolute_difference_in_changes_between_members_as_percent_of_their_mean_size": 9.2}, "LDA against r²SCAN+rVV10": {"on_each_member's_sign": {"agree": 3, "disagree": 0}, "on_each_pair's_order": {"agree": 2, "disagree": 0, "too_close_to_tell": 1}, "mean_difference": -1.1, "mean_absolute_difference_as_percent_of_the_mean_size": 1.4, "mean_absolute_difference_in_changes_between_members_as_percent_of_their_mean_size": 16.1}, "HSE06 against r²SCAN+rVV10": {"on_each_member's_sign": {"agree": 3, "disagree": 0}, "on_each_pair's_order": {"agree": 2, "disagree": 0, "too_close_to_tell": 1}, "mean_difference": -2.07, "mean_absolute_difference_as_percent_of_the_mean_size": 2.7, "mean_absolute_difference_in_changes_between_members_as_percent_of_their_mean_size": 4.6}}}, {"quantity": "the polarisation that reverses by the layered hexagonal structure, in μC/cm²", "methods_and_checks": ["DFT, from structures that the learned potential PET-MAD proposed. Each semilocal functional has its own relaxations, and any other method is a single point on those of r²SCAN+rVV10. A film is a bulk cell, strained from its own composition's stress-free wurtzite phase. The nearest checks against measurements follow, for r²SCAN+rVV10. The polarisation, against the remanent one of AlScN, AlBN, AlYN, AlGdN, GaScN and ZnMgO films: 7% off on 15 values (mark 10%); the changes are 37% off; 6 of 6 go the right way. This met our marks."], "members": [{"member": "n = 0 (Al48N48)", "r²SCAN+rVV10": 121.0, "r²SCAN": 120.8, "PBEsol": 119.1, "LDA": 120.9}, {"member": "n = 4 (Al40Mg4Si4N48)", "r²SCAN+rVV10": 121.1, "r²SCAN": 121.2, "PBEsol": 119.3, "LDA": 120.9}, {"member": "n = 8 (Al32Mg8Si8N48)", "r²SCAN+rVV10": 120.4, "r²SCAN": 120.5, "PBEsol": 118.7, "LDA": 120.4}], "agreement": {"margin": 0.3, "all methods": {"on_each_member's_sign": {"agree": 3, "disagree": 0}, "on_each_pair's_order": {"agree": 1, "disagree": 0, "too_close_to_tell": 2}}, "r²SCAN against r²SCAN+rVV10": {"on_each_member's_sign": {"agree": 3, "disagree": 0}, "on_each_pair's_order": {"agree": 1, "disagree": 0, "too_close_to_tell": 2}, "mean_difference": 0.0, "mean_absolute_difference_as_percent_of_the_mean_size": 0.1, "mean_absolute_difference_in_changes_between_members_as_percent_of_their_mean_size": 42.9}, "PBEsol against r²SCAN+rVV10": {"on_each_member's_sign": {"agree": 3, "disagree": 0}, "on_each_pair's_order": {"agree": 2, "disagree": 0, "too_close_to_tell": 1}, "mean_difference": -1.8, "mean_absolute_difference_as_percent_of_the_mean_size": 1.5, "mean_absolute_difference_in_changes_between_members_as_percent_of_their_mean_size": 28.6}, "LDA against r²SCAN+rVV10": {"on_each_member's_sign": {"agree": 3, "disagree": 0}, "on_each_pair's_order": {"agree": 2, "disagree": 0, "too_close_to_tell": 1}, "mean_difference": -0.1, "mean_absolute_difference_as_percent_of_the_mean_size": 0.1, "mean_absolute_difference_in_changes_between_members_as_percent_of_their_mean_size": 28.6}}}]}